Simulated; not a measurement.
{"conductor": "IrAl (CsCl type)", "boundary": "Σ43 (335)[1-10] symmetric tilt boundary", "disorientation_deg": 60.8, "series": ["The resistance of grain boundaries in IrAl (CsCl type): symmetric tilt about [1-10]", "The resistance of the Σ43 (335)[1-10] symmetric tilt boundary in cubic conductors"], "method": "Landauer transmission at zero bias between two semi-infinite perfect crystals, from plane-wave PAW DFT in our DFT code, in r²SCAN, PBEsol, LAK (the meta-GGA of Lebeda, Aschebrock and Kümmel) and PBEsol+SOC (with spin–orbit coupling), all on one structure. The junction's potential comes from a slab of 239 atoms, with about 15 Å or more of each crystal, k-points that span 57 Å or more, Fermi–Dirac occupations at 300 K and no search for lower electronic states. Each crystal's potential comes from a bulk run of its own. The plane waves fade out smoothly around 570 eV in r²SCAN, 330 eV in PBEsol, 570 eV in LAK and 330 eV in PBEsol+SOC. The conductance per area, G, is averaged over the electrons' energies at 300 K, with the atoms at rest, and is summed over 850 inequivalent k-points in r²SCAN, which the program refined. With G₁ and G₂ the perfect crystals' ballistic conductances, the specific resistance is 1/G − (1/G₁ + 1/G₂)/2, a formula that takes the arriving electrons' directions to be randomised. 1 fΩ m² is 10⁻¹⁵ Ω m². In r²SCAN, PBEsol, LAK and PBEsol+SOC we left out the program's second self-consistent run, at 300 K and on refined k-points.", "structure_found_by": "The clean boundary is flat, ordered and at 0 K. 1,406 trials on interatomic potentials, ranked by the learned potential PET-MAD, proposed its forms, at the crystal's own composition. r²SCAN relaxed the best in a periodic bicrystal, whose boundaries are about 13 Å apart, and this is the lowest that ended soundly, or the simplest that ties with it. It was then set between two perfect crystals at r²SCAN's lattice, which were held at the offset of that bicrystal's grains, and r²SCAN relaxed the 25 Å between them again, in a slab with about 7 Å or more of each.", "tests": "On 15 ordered grain boundaries in 11 conductors, 25 Å of each crystal in the slab changed the resistance by at most 0.5%. Relaxing a region about 10 Å thicker around each of those boundaries changed its resistance by at most 2%. As a second code, SIESTA with TBtrans repeated 200 of our smaller ordered boundaries in PBEsol, on the same structures and by the same formula. Of those, 95 had a guest, and 183 were drawn at random. It gave no result on 2 more. Our DFT code's whole resistance differed from SIESTA's by a median 1.3%, and by at most 20%.", "lab_check": "We found no usable measurement of the resistance of a boundary or fault in such a compound. On elemental metals' clean boundaries this method missed its lab check, as in earlier studies, since real polycrystals resisted up to several times as much.", "doubts": ["Some of these results are doubtful; see the notes after them."], "results": {"r²SCAN": {"specific_resistance_fOhm_m2": 3.93, "conductance_per_fOhm_m2": 0.1397, "perfect_crystal's_ballistic_conductance_per_fOhm_m2": 0.31, "percent_of_channels_reflected": 55.0, "program's_estimate_of_the_k_sum's_error_in_the_conductance_percent": 0.6}, "PBEsol": {"specific_resistance_fOhm_m2": 3.42, "conductance_per_fOhm_m2": 0.1543, "perfect_crystal's_ballistic_conductance_per_fOhm_m2": 0.326, "percent_of_channels_reflected": 52.7, "program's_estimate_of_the_k_sum's_error_in_the_conductance_percent": 0.6}, "LAK": {"specific_resistance_fOhm_m2": 5.46, "conductance_per_fOhm_m2": 0.1111, "perfect_crystal's_ballistic_conductance_per_fOhm_m2": 0.282, "percent_of_channels_reflected": 60.7, "program's_estimate_of_the_k_sum's_error_in_the_conductance_percent": 0.7}, "PBEsol+SOC": {"specific_resistance_fOhm_m2": 4.47, "conductance_per_fOhm_m2": 0.1294, "perfect_crystal's_ballistic_conductance_per_fOhm_m2": 0.307, "percent_of_channels_reflected": 57.8, "program's_estimate_of_the_k_sum's_error_in_the_conductance_percent": 0.7}}, "range_across_methods_as_percent_of_their_mean": 47.3, "resistivity_that_one_such_boundary_across_a_line_every_10_nm_would_add_uOhm_cm": {"r²SCAN": 39.3, "PBEsol": 34.2, "LAK": 54.6, "PBEsol+SOC": 44.7}, "copper_calculated_likewise": {"boundary": "Σ5 (210)[001] symmetric tilt boundary", "specific_resistance_fOhm_m2": {"r²SCAN": 0.142, "PBEsol": 0.14, "LAK": 0.146}, "this_boundary's_over_that": {"r²SCAN": 28, "PBEsol": 24, "LAK": 37}}, "the_boundary": {"about": "In r²SCAN, for the clean boundary in the periodic bicrystal. A bond joins unlike atoms within 3.24 Å. An atom is disturbed if its neighbours lie, as a root mean square, over a tenth of the shortest bond from their places in either grain.", "lattice_constants_A": [2.994, 2.994, 2.994], "energy_J_m2": 1.488, "excess_volume_A3_per_A2": 0.36, "repeat's_area_A2": 58.8, "the_boundary's_plane_is": "a mirror", "disturbed_atoms_per_nm2": 32.3, "net_bonds_missing_per_nm2": 10.2, "shortest_distances_A": {"bicrystal": {"Al–Al": 2.61, "Al–Ir": 2.41, "Ir–Ir": 2.52}, "bulk": {"Al–Al": 2.99, "Al–Ir": 2.59, "Ir–Ir": 2.99}}}, "its_electrons": {"method": "r²SCAN", "percent_reflected_at_0.15_eV_below_the_Fermi_level_at_it_and_0.15_eV_above": [49, 54, 54], "least_and_most_Bader_charge_e": {"between_the_crystals": {"Ir": [-2.7, -2.1], "Al": [1.93, 2.33]}, "in_the_lower_crystal": {"Al": 2.33, "Ir": -2.32}}}, "structure": {"repeat_in_the_plane_A": [[4.2336, 0.0, 0.0], [2.1168, 13.8808, 0.0]], "lower_crystal": {"fills_the_heights_below_A": 0.294, "vectors_A": [[4.2336, 0.0, 0.0], [2.1168, 13.8808, 0.0], [0.0, 5.1649, 0.4565]], "atoms_A": [["Ir", 0.0, 0.0, 6.343], ["Al", 0.0, 0.646, 8.854]]}, "atoms_between_A": [["Ir", 2.117, 2.251, 0.41], ["Al", 2.117, 4.836, 0.616], ["Ir", 2.117, 7.423, 0.864], ["Al", 2.117, 10.005, 1.089], ["Ir", 2.117, 12.576, 1.331], ["Al", 4.234, 1.269, 1.536], ["Ir", 4.234, 3.857, 1.765], ["Al", 4.234, 6.45, 1.991], ["Ir", 4.234, 9.031, 2.239], ["Al", 4.234, 11.605, 2.472], ["Ir", 2.117, 0.299, 2.691], ["Al", 2.117, 2.879, 2.896], ["Ir", 2.117, 5.476, 3.12], ["Al", 2.117, 8.068, 3.378], ["Ir", 2.117, 10.639, 3.614], ["Al", 2.117, 13.204, 3.849], ["Ir", 4.234, 1.9, 4.039], ["Al", 4.234, 4.493, 4.242], ["Ir", 4.234, 7.093, 4.494], ["Al", 4.234, 9.681, 4.776], ["Ir", 4.234, 12.243, 4.989], ["Al", 2.117, 0.918, 5.205], ["Ir", 2.117, 3.509, 5.373], ["Al", 2.117, 6.123, 5.617], ["Ir", 2.117, 8.715, 5.884], ["Al", 2.117, 11.275, 6.176], ["Ir", 0.0, -0.053, 6.358], ["Al", 4.234, 2.516, 6.524], ["Ir", 4.234, 5.126, 6.697], ["Al", 4.234, 7.76, 7.019], ["Ir", 4.234, 10.336, 7.288], ["Al", 4.234, 12.857, 7.581], ["Ir", 2.117, 1.536, 7.683], ["Al", 2.117, 4.133, 7.843], ["Ir", 2.117, 6.76, 8.077], ["Al", 2.117, 9.372, 8.501], ["Ir", 2.117, 11.899, 8.728], ["Al", 4.234, 0.562, 8.903], ["Ir", 4.234, 3.142, 8.952], ["Al", 4.234, 5.743, 9.118], ["Ir", 4.234, 8.386, 9.466], ["Al", 4.234, 10.884, 10.041], ["Ir", 4.234, 13.471, 10.113], ["Al", 2.117, 2.193, 10.205], ["Ir", 2.117, 4.767, 10.245], ["Al", 2.117, 7.466, 10.663], ["Ir", 2.117, 9.908, 11.112], ["Al", 2.117, 12.482, 11.311], ["Ir", 4.234, 1.26, 11.318], ["Al", 4.234, 3.85, 11.388], ["Ir", 4.234, 6.417, 11.42], ["Al", 4.234, 8.868, 12.687], ["Al", 2.117, 0.305, 12.687], ["Al", 2.117, 5.558, 12.687], ["Ir", 4.234, 11.575, 12.687], ["Ir", 2.117, 2.917, 12.687], ["Ir", 4.234, 6.417, 13.954], ["Al", 4.234, 3.85, 13.986], ["Ir", 4.234, 1.26, 14.056], ["Al", 2.117, 12.482, 14.062], ["Ir", 2.117, 9.908, 14.262], ["Al", 2.117, 7.466, 14.71], ["Ir", 2.117, 4.767, 15.129], ["Al", 2.117, 2.193, 15.168], ["Ir", 4.234, 13.471, 15.26], ["Al", 4.234, 10.884, 15.332], ["Ir", 4.234, 8.386, 15.907], ["Al", 4.234, 5.743, 16.256], ["Ir", 4.234, 3.142, 16.421], ["Al", 4.234, 0.562, 16.471], ["Ir", 2.117, 11.899, 16.646], ["Al", 2.117, 9.372, 16.873], ["Ir", 2.117, 6.76, 17.296], ["Al", 2.117, 4.133, 17.53], ["Ir", 2.117, 1.536, 17.691], ["Al", 4.234, 12.857, 17.793], ["Ir", 4.234, 10.336, 18.085], ["Al", 4.234, 7.76, 18.355], ["Ir", 4.234, 5.126, 18.677], ["Al", 4.234, 2.516, 18.85], ["Ir", 0.0, -0.053, 19.016], ["Al", 2.117, 11.275, 19.198], ["Ir", 2.117, 8.715, 19.49], ["Al", 2.117, 6.123, 19.756], ["Ir", 2.117, 3.509, 20.001], ["Al", 2.117, 0.918, 20.169], ["Ir", 4.234, 12.243, 20.384], ["Al", 4.234, 9.681, 20.598], ["Ir", 4.234, 7.093, 20.88], ["Al", 4.234, 4.493, 21.132], ["Ir", 4.234, 1.9, 21.335], ["Al", 2.117, 13.204, 21.525], ["Ir", 2.117, 10.639, 21.76], ["Al", 2.117, 8.068, 21.996], ["Ir", 2.117, 5.476, 22.254], ["Al", 2.117, 2.879, 22.477], ["Ir", 2.117, 0.299, 22.682], ["Al", 4.234, 11.605, 22.902], ["Ir", 4.234, 9.031, 23.135], ["Al", 4.234, 6.45, 23.383], ["Ir", 4.234, 3.857, 23.608], ["Al", 4.234, 1.269, 23.837], ["Ir", 2.117, 12.576, 24.042], ["Al", 2.117, 10.005, 24.285], ["Ir", 2.117, 7.423, 24.509], ["Al", 2.117, 4.836, 24.758], ["Ir", 2.117, 2.251, 24.964]], "upper_crystal": {"fills_the_heights_above_A": 25.079, "vectors_A": [[-4.2336, 0.0, 0.0], [-2.1168, -13.8808, 0.0], [0.0, -5.1649, 0.4565]], "atoms_A": [["Ir", 0.0, 0.0, 19.03], ["Al", 0.0, -0.646, 21.541]]}}, "notes_on_the_results": {"doubts": ["In r²SCAN, PBEsol, LAK and PBEsol+SOC: a crystal's potential in the slab strays from its bulk's by over 0.15 eV somewhere, so the slab may be too short.", "In the transmission's longer slab r²SCAN leaves a force of 0.15 eV/Å on a relaxed atom."]}, "run_times": ["r²SCAN relaxation between two leads, in our DFT code (169 atoms): 135 s on 32 vCPUs (AMD EPYC).", "r²SCAN transmission in our DFT code (239 atoms): 5,947 s on 32 vCPUs (AMD EPYC).", "PBEsol transmission in our DFT code (239 atoms): 4,203 s on 32 vCPUs (Intel Xeon).", "LAK transmission in our DFT code, in which at least one calculation stopped for want of memory (239 atoms): 791 s on 32 vCPUs (AMD EPYC 9755).", "LAK transmission in our DFT code (239 atoms): 449 s on one H100.", "PBEsol+SOC transmission in our DFT code (239 atoms): 1,146 s on one H100."]}